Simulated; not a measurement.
{"material": "amorphous W₇₆Si₂₄", "nominal_atomic_percent": {"Si": 24.0, "W": 76.0}, "how_its_cells_were_made": "The learned potential PET-MAD-S 1.6 cooled 6 melts of about 100 atoms (starting temperature 3000 to 3500 K) at 33 to 39 K/ps, with its pressure corrected to DFT's, to 45% of their starting temperature, and then to 300 K in a few ps. VASP, in r²SCAN at one k-point, without spin, then relaxed each glass's atoms and volume at 0 K. So fast a quench leaves more disorder than a real glass has, and the composition may really crystallise or unmix.", "cell": "Number 2 of 6. One cell's values scatter about the glass's.", "atoms_in_the_cell": {"Si": 24, "W": 76}, "structure": {"method": "A learned potential's quench, relaxed in r²SCAN by VASP.", "cubic_cell_side_angstrom": 11.554, "positions_angstrom": {"Si": [[5.23, 7.3, 8.58], [9.6, 3.09, 2.22], [3.88, 9.4, 0.34], [2.11, 5.16, 8.12], [11.29, 3.71, 0.53], [4.63, 10.45, 2.46], [1.11, 3.33, 4.51], [10.77, 10.78, 7.16], [4.86, 2.45, 7.48], [7.37, 10.45, 10.1], [8.28, 3.59, 8.88], [5.06, 1.32, 2.38], [6.77, 11.19, 5.61], [10.97, 8.52, 1.59], [8.64, 7.4, 2.38], [3.0, 10.65, 8.3], [9.83, 5.52, 4.69], [0.0, 10.28, 3.71], [8.75, 9.27, 5.52], [1.43, 6.74, 2.61], [0.34, 8.08, 6.24], [2.9, 6.35, 6.21], [4.06, 5.63, 1.41], [7.93, 4.3, 5.47]], "W": [[2.94, 1.06, 6.55], [7.5, 2.35, 3.96], [10.56, 11.15, 9.91], [2.39, 11.21, 3.72], [3.06, 2.32, 3.44], [8.25, 1.26, 9.83], [2.31, 7.06, 0.28], [8.75, 3.98, 11.39], [7.41, 8.0, 9.53], [1.98, 4.4, 1.41], [5.4, 11.49, 7.72], [3.2, 5.35, 3.82], [2.63, 2.98, 9.11], [8.35, 11.2, 0.69], [11.43, 10.97, 0.97], [6.56, 9.09, 1.06], [2.18, 8.16, 4.55], [7.42, 2.07, 6.79], [1.65, 10.3, 6.13], [2.83, 0.34, 1.17], [4.46, 10.21, 5.08], [6.54, 8.76, 6.84], [5.5, 4.46, 5.28], [9.17, 0.22, 5.3], [10.58, 6.12, 0.83], [0.91, 5.19, 10.43], [0.09, 6.59, 8.3], [6.5, 9.02, 3.83], [0.95, 0.73, 8.41], [0.61, 5.52, 5.75], [5.02, 9.61, 9.65], [4.66, 4.96, 7.85], [10.91, 3.11, 9.51], [10.95, 7.57, 3.89], [7.79, 6.95, 4.73], [6.61, 5.36, 9.68], [8.06, 4.81, 2.78], [3.76, 0.83, 9.87], [11.4, 4.79, 2.99], [5.59, 0.05, 0.21], [9.59, 7.1, 6.64], [2.76, 7.48, 9.31], [7.24, 2.08, 1.1], [0.85, 9.28, 8.44], [6.11, 4.51, 0.46], [7.76, 6.52, 0.32], [5.16, 7.2, 11.31], [4.99, 7.18, 5.21], [10.04, 1.6, 0.26], [3.07, 3.67, 6.07], [5.85, 2.75, 9.8], [0.21, 0.89, 5.34], [7.2, 6.01, 7.23], [4.01, 7.99, 2.55], [9.17, 9.7, 2.95], [9.73, 8.82, 8.69], [3.7, 8.68, 7.05], [9.93, 1.61, 7.57], [1.9, 10.42, 10.61], [9.8, 4.46, 7.14], [6.04, 6.44, 2.69], [0.12, 8.08, 10.68], [0.66, 3.09, 7.02], [9.51, 5.93, 9.58], [5.06, 1.53, 4.99], [6.96, 11.44, 3.07], [3.78, 5.03, 10.39], [10.06, 2.97, 4.85], [1.77, 9.3, 1.83], [5.29, 3.77, 2.78], [9.14, 8.76, 11.49], [1.18, 1.72, 11.08], [9.69, 0.74, 2.83], [0.53, 1.98, 2.4], [4.09, 2.69, 0.42], [8.27, 10.84, 7.7]]}}, "density": {"method": "The volume that VASP's r²SCAN gave after the learned potential's quench.", "known_error": "Against 31 measured amorphous metals it was 3% high on average, and its root-mean-square error in a change was 9%.", "g_per_cm3": 15.8}, "resistivity": {"method": "Calculated by the Kubo–Greenwood formula, in r²SCAN without spin, by our plane-wave PAW DFT code, at 500 eV on a shifted 3×3×3 mesh. The formula's delta function is broadened to a half-width of 0.1 eV at 1/e of its height. The conductivity is averaged over the axes. The structure is VASP's relaxed one, with no thermal motion, so the temperature enters only by the Fermi function. Spin–orbit coupling, localisation beyond the cell, and a real sample's impurities, voids and surfaces are left out.", "known_error": "It narrowly missed our bar on 93 measured amorphous metals with under 40% of Mn, Fe and Co. It was about 10% low on average, and the root-mean-square error of the logarithm was 26% (32% among films), against 53% for one constant. By a split made afterwards, the 71 that are based on transition metals give 21% against 28%, with 83% of clearly different pairs in the right order, where our bar is 85%. All ten that measure over 300 µΩ cm came out at 0.4 to 0.7 of that. Only one of the 93 held nitrogen, and none was a boride or phosphide of an early transition metal.", "cautions": ["Some of these results are doubtful; see the notes after them."], "at_300_k_microohm_cm": 169.0, "at_other_broadenings_microohm_cm": {"0.05 eV": 179.0, "0.2 eV": 164.0, "0.4 eV": 157.0}, "notes_on_the_results": {"cautions": ["In this cell, the program found no broadening at which the conductivity is level at 300 K.", "Among the checked alloys that were calculated at 100 to 200 µΩ cm, one constant did as well as this method (22%), so a small difference from another such alloy may not be real."]}}, "density_of_states": {"method": "Our sums over the same levels, in r²SCAN without spin, by our plane-wave PAW DFT code, each broadened by exp(−x²/s²) with s = 0.15 eV, and counting both spins.", "known_error": "It wasn't checked against measurements. A measured Sommerfeld coefficient is larger than the bare one, by the electrons' coupling to vibrations and spins.", "at_the_fermi_level_per_ev_and_atom": 0.53}, "run_times": ["r²SCAN ground state and Kubo–Greenwood sums in our DFT code (100 atoms): 188 s on 16 vCPUs (AMD EPYC)."]}